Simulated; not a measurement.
{"property": "XPS core-level shifts at a defect", "host": "anatase TiO₂", "formula": "TiO2", "space_group": "I4_1/amd", "defect": "Y on a site of Ti", "symbol": "Y_Ti(-1)", "charge": -1, "series": ["Core-level shifts of the host's atoms around a guest on a site of Ti in anatase TiO₂"], "method": "Every value is calculated by DFT, and not measured, in the plane-wave PAW program VASP 6.6.1. The cell has 162 sites, on a lattice from r²SCAN in our DFT code, with one mean-value k-point, a cutoff of 410 eV and the PAW files O, Ti_sv and Y_sv. The start is the lowest state of this charge in an earlier search of many sites, shapes and spins, in r²SCAN and HSE06. Its relaxation is in the meta-GGA r²SCAN, as a closed shell. That state's bonds, charges and core levels are used to choose at most three atoms, within 5.5 Å of the defect. On that structure, r²SCAN, the screened hybrid HSE06 and the GGA PBEsol give each one's binding energy as the difference of two total energies (ΔSCF), without and with a whole core hole. Its electron leaves the cell, the valence electrons relax, and the atoms and the other core electrons are held. The hole has no spin, and there is no spin–orbit coupling. Such an energy holds a constant of the PAW file, so only its shift is given, from a reference in the same supercell. Our own code aligns each cell with the perfect one by its far atoms' core levels, and takes out the potential of a charged defect's images, as Kumagai and Oba's point charges (Phys. Rev. B 89, 195205) in the crystal's calculated static permittivity. Bader charges are from critic2, with the smooth valence density summed in the whole density's basins, so they can differ from all-electron ones. The warm-ups start from neutral atoms' density, which in a charged cell draws a harmless warning from VASP's mixer (BRMIX).", "definitions": "A positive shift is to a higher binding energy. It's that between two peaks of one sample, with one Fermi level, in the limit of few defects. A defect that moves the Fermi level also moves all the peaks together, which isn't counted. A charged defect's own potential is counted, with no screening by free carriers or by a nearby defect of the other sign. The initial-state part is from the Kohn–Sham core level in the ground state, and the screening part is the rest, which is negative where the electrons screen the hole better than at the reference. The final state is the one that an SCF with a closed shell reached, and there are no satellites, widths or intensities. Few atoms lie beside a dilute defect, so a shift doesn't show that its peak could be seen. A small v is a vacancy.", "lab_check": "This method missed its lab check, whose mark was a mean miss of 25%. On 36 shifts of a host's atom with one or two known bonds changed, r²SCAN's mean miss was 0.63 eV, or 56% of the measured shifts' mean size (59% in HSE06 and 52% in PBEsol). Of the 34 that were measured at 0.3 eV or more, it gave 33 the right sign and 1 almost no shift, but it gave the smaller shift of Si–H in silicon the wrong sign. All are lines of O, C, Si, Ge or As, so no metal's line was checked, and none was measured at a lone defect in a bulk crystal. They are of the same bond at a surface, at an interface or in a film, where its strain, screening and charge differ. Our shift was too large in 13 of the 14 where our defect was charged (mostly O–H), and too small in 15 of the 22 where it was neutral. On 6 shifts between two forms of a guest, mostly in heavily doped or implanted samples, r²SCAN's mean miss was 2.55 eV (89%), with every sign right. Most of that miss is from two shifts in SiO₂ between forms of opposite charge, which it made about 2.5 times too large.", "known_error": "In our tests in r²SCAN, a cell about twice as large moved 35 shifts at 16 charged defects by a mean 0.02 eV (1.5% of their mean size) and at most 0.08, and 12 shifts at 6 neutral ones by a mean 0.04 eV (6%) and at most 0.15, at a deep defect in silicon. A cutoff of 600 eV with harder PAW files for the light elements moved 20 shifts by a mean 0.01 eV (0.7%). Like atoms' core levels in the perfect cells differ by up to 0.04 eV, and mostly by under 0.01, so a shift of under 0.1 eV means little. Searching 61 defects again, with three times the random moves, found a lower state at 7 of their 183 stable charges (4%).", "notes": ["Y's own line isn't given, as this defect is the reference for Y's other forms in this crystal."], "lines": [{"line": "O 1s", "atom": "O7", "which": "the O whose bonds the defect changes most, or one of several such, which is on or near a site of its own, 2.2 Å from the nearest part of the defect", "neighbours_in_r²SCAN": "2 Ti at 1.91 to 1.93 Å and 1 Y at 2.24 Å", "Bader_charge_in_r²SCAN_e": -1.2, "against": "the line of O in the perfect crystal", "shift_eV": {"r²SCAN": -0.36, "HSE06": -0.4, "PBEsol": -0.31}, "agreement_between_methods": "The three methods agree on the sign. They span 0.09 eV, or 25% of their mean size.", "parts_in_r²SCAN_eV": {"initial_state": -0.4, "screening": 0.04}, "alignment_and_images_included_in_r²SCAN_eV": -0.06, "reference_sites_in_r²SCAN": [{"neighbours": "3 Ti at 1.93 to 1.99 Å", "Bader_charge_e": -1.16}]}, {"line": "Ti 2p", "atom": "Ti8", "which": "of the Ti at and around the defect, the one with the largest initial-state shift, which is on or near a site of its own, 3.1 Å from the nearest part of the defect", "neighbours_in_r²SCAN": "6 O at 1.91 to 2.00 Å", "Bader_charge_in_r²SCAN_e": 2.32, "against": "the line of Ti in the perfect crystal", "shift_eV": {"r²SCAN": -0.18, "HSE06": -0.2, "PBEsol": -0.16}, "agreement_between_methods": "The three methods agree on the sign. They span 0.04 eV, or 22% of their mean size.", "parts_in_r²SCAN_eV": {"initial_state": -0.24, "screening": 0.06}, "alignment_and_images_included_in_r²SCAN_eV": -0.05, "reference_sites_in_r²SCAN": [{"neighbours": "6 O at 1.93 to 1.99 Å", "Bader_charge_e": 2.33}]}], "structure_in_r²SCAN": {"shape": "One Y lies on a 6-fold site of Ti, with 6 O at 2.12 to 2.24 Å.", "largest_force_eV_per_Å": 0.02, "triplet_above_the_closed_shell_at_this_structure_and_k_point_eV": 2.87, "nearest_and_most_shifted_atoms": {"columns": "atom, x, y and z (Å from the defect's middle), Bader charge (e), and initial-state shift (eV; O 1s and Ti 2p) from its own site in the perfect crystal, or for one of the defect's own atoms from its reference", "rows": ["Y1 0.000 0.000 0.000 +2.21 –", "O2 0.005 -2.043 -0.561 -1.19 -0.34", "O3 2.043 -0.005 0.560 -1.19 -0.34", "O4 0.008 2.044 -0.559 -1.19 -0.32", "O5 -2.044 -0.010 0.560 -1.19 -0.32", "O6 0.004 -0.005 2.241 -1.20 -0.40", "O7 0.005 -0.004 -2.241 -1.20 -0.40", "Ti8 0.002 -1.897 -2.477 +2.32 -0.24", "Ti9 -1.905 -0.009 2.474 +2.32 -0.24", "Ti10 1.900 -0.004 2.477 +2.32 -0.24", "Ti11 0.008 1.907 -2.473 +2.32 -0.23", "Ti12 0.007 -3.827 -0.047 +2.32 -0.21", "Ti13 3.828 -0.007 0.046 +2.32 -0.21", "Ti14 -3.830 -0.007 0.048 +2.32 -0.21", "Ti15 0.006 3.830 -0.048 +2.32 -0.21", "O16 -1.911 1.889 2.821 -1.17 -0.06", "O17 3.853 0.000 2.082 -1.16 -0.26", "O18 0.000 -3.853 -2.082 -1.16 -0.27"]}, "primitive_cell_Å": ["-3.7775 0.0000 0.0000", "0.0000 -3.7775 0.0000", "1.8888 1.8888 4.7904"], "supercell_matrix": [[2, -1, 2], [1, -2, -2], [4, 1, 1]], "nearest_image_Å": 12.8}, "run_times": ["r²SCAN relaxation in VASP, with core levels and a triplet's single point (162 atoms): 797 s on 16 vCPUs (Intel Xeon).", "r²SCAN relaxation of the perfect cell in VASP, with core levels and Bader charges (162 atoms): 393 s on 16 vCPUs (AMD EPYC).", "r²SCAN single point in VASP, and its Bader charges in critic2, 2 runs (162 atoms): 346 to 432 s each on 16 vCPUs (AMD EPYC, Intel Xeon).", "r²SCAN single points without a core hole and with each, in VASP, from a semilocal warm-up, 3 runs (162 atoms): 614 to 1,010 s each on 16 vCPUs (AMD EPYC, Intel Xeon).", "HSE06 single point without a core hole, in VASP, from a semilocal warm-up, 2 runs (162 atoms): 1,443 to 3,287 s each on 16 vCPUs (AMD EPYC, Intel Xeon).", "HSE06 single point with a core hole, in VASP, from a semilocal warm-up, 4 runs (162 atoms): 1,610 to 3,934 s each on 16 vCPUs (AMD EPYC, Intel Xeon).", "PBEsol single points without a core hole and with each, in VASP, from a semilocal warm-up, 3 runs (162 atoms): 368 to 1,032 s each on 16 vCPUs (AMD EPYC).", "PBEsol single point without a core hole, in VASP, from a semilocal warm-up (162 atoms): 159 s on 16 vCPUs (AMD EPYC)."]}